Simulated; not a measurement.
{"material": "amorphous SiO₂/largely crystalline HfO₂ with an oxide layer of 50% Ba and 50% Y", "family": "dipole layers between amorphous silica and largely crystalline hafnia", "design": {"dopant": "Y", "codopant": "Ba", "share": 50}, "added_cations_1e14_per_cm2": {"Ba": 3.63, "Y": 3.63}, "method": "Learned potentials made this structure. NEP89 quenched the two films, and PET-MAD relaxed them, and then, with every mass set to 25 u, melted the middle of the stack at 5000 K, held it at 3200 K for 4.5 ps, cooled it to 1400 K in 9 ps and then to 100 K, and relaxed it. r²SCAN at 500 eV (PAW, Γ point, dipole correction) then relaxed it for up to 12 steps, towards 0.12 eV/Å. Atoms tagged 0 stayed where the potentials put them, and those tagged 2 moved as one body. The undoped stacks' and crystalline oxides' values were calculated beforehand in the DFT code, with the same PAW files. A threshold shift is the vacuum step of a blank, which is the same stack with a layer of HfO₂, less this stack's.", "check_against_measurements": "This method missed its check: for six elements, differences between mean shifts were 0.32 V off, where 0.25 was allowed and predicting no change gives 0.44. That supports a large change's direction, and not its size. The other quantities are unchecked. No measured shift was compared for Ba. Measured with Y alone, in other stacks: −0.14 V for 0.1 nm of its oxide, and −0.22 V for 0.7 nm (Zheng et al., IEEE Transactions on Electron Devices, 2022).", "limits": "There is no silicon channel, gate metal or fixed charge, and the layer was put at the interface by hand. The potentials have no explicit long-range electrostatics. PET-MAD's energies favour large dipoles more than r²SCAN's do, so it probably exaggerates differences between layers. The slab's free faces can set its gap. The melt's height is fixed by an assumed volume for each oxide, which the added thickness mostly repeats.", "note": "This is one small glass. Its step scatters from glass to glass by 0.6 to 1.2 V, depending on the layer, so only the mean of many is a prediction. A state's shares are as the DFT code divides it among the atoms, and another division would give other shares.", "zero_of_the_shifts": "The blank only adds HfO₂ to HfO₂, which should shift nothing, yet its vacuum step lies 0.26 ± 0.05 V from that of the stack with no layer, for an unknown cause. So the zero of these shifts is unsure by about that much, and those from the blank were mostly more negative than the measured ones.", "threshold_shift_of_all_cells_V": {"mean": -1.091, "standard_error": 0.063, "cells": 128, "mean_from_the_stack_with_no_layer": -0.827}, "r2SCAN": {"vacuum_step_hafnia_less_silica_eV": -0.93, "slab_gap_eV": 3.85, "highest_filled_state_shares": {"O": 0.94, "Si": 0.0, "Hf": 0.06, "Ba": 0.0, "Y": 0.0}, "lowest_empty_state_shares": {"O": 0.63, "Si": 0.04, "Hf": 0.11, "Ba": 0.12, "Y": 0.1}, "threshold_shift_V": -0.485, "largest_force_left_eV_per_angstrom": 0.11, "dopants": {"Ba": {"effective_coordination_number": 4.07, "oxygen_bond_angstrom": 2.615, "share_of_its_oxygens_on_Si": 0.77, "share_of_its_oxygens_on_Hf": 0.23}, "Y": {"effective_coordination_number": 5.07, "oxygen_bond_angstrom": 2.247, "share_of_its_oxygens_on_Si": 0.61, "share_of_its_oxygens_on_Hf": 0.5}}, "Si_O_Si_bridges": 40, "oxygens_on_one_Si": 16, "O_O_bonds": 0}, "structure_from_the_learned_potentials": {"cell_angstrom": [10.5, 10.5, 30.0], "elements": "O O O O O Si Si O Si Si Si O Si Si O O O Si O Si Si O O Si Si Si O O O O O Si O O O O O O O O Si O O O Si O O O O O O O O Si O O O Si Si O Si Si Si O Si O Si O O O O O Hf O O O Hf O Hf O O O O O O O Hf O O O Hf Hf O O O O Hf O O O O O O Hf Hf O Hf O Hf O O Hf O O Hf Hf O O Hf O Hf O Hf O Hf O Hf O O Hf O Hf O O Hf O O O O O O O Hf Hf O O Ba O O Ba O Ba Y Ba O Y Y O Y O O O", "tags": "101011000000111100101101001100010011001110100001010111001011010010110110211222221212112212212221212111111112222111222112211211122212121221211211111111111111111111", "positions_angstrom": [[9.175, 7.73, 10.602], [6.463, 9.793, 5.476], [8.466, 6.044, 12.448], [7.145, 3.904, 5.857], [6.798, 4.144, 12.158], [9.153, 0.974, 9.163], [5.062, 9.721, 6.314], [4.737, 3.018, 6.4], [2.286, 0.317, 6.394], [1.471, 7.931, 7.663], [6.609, 5.971, 8.75], [3.157, 4.156, 8.13], [1.9, 4.037, 14.42], [9.534, 6.299, 11.259], [1.34, 8.099, 9.243], [1.966, 4.425, 12.836], [5.326, 6.929, 8.375], [5.747, 4.28, 6.592], [0.51, 6.425, 11.862], [3.699, 2.698, 7.59], [8.458, 9.147, 10.947], [4.641, 2.964, 11.275], [3.79, 0.089, 5.758], [5.489, 3.266, 12.609], [8.681, 3.822, 6.425], [6.807, 9.943, 8.744], [9.474, 10.24, 10.207], [4.476, 8.56, 14.573], [4.597, 8.189, 6.205], [6.177, 4.528, 8.143], [0.676, 4.201, 8.769], [3.835, 1.916, 10.313], [8.748, 3.639, 8.045], [8.982, 10.395, 5.537], [9.002, 0.613, 18.821], [6.784, 6.012, 10.343], [1.889, 9.407, 7.106], [8.011, 6.479, 8.029], [9.614, 2.319, 10.0], [7.528, 0.913, 8.997], [2.159, 4.097, 9.398], [4.516, 2.015, 8.809], [3.372, 0.226, 15.708], [9.978, 0.842, 7.754], [9.97, 1.032, 6.138], [5.452, 10.163, 7.854], [8.366, 7.775, 5.714], [2.349, 2.643, 10.13], [2.732, 6.909, 7.411], [8.187, 9.47, 12.47], [0.962, 0.732, 5.53], [2.932, 6.927, 12.487], [5.911, 0.142, 15.397], [2.007, 5.767, 11.91], [9.45, 2.54, 5.778], [2.49, 1.681, 7.268], [5.98, 6.701, 12.786], [7.912, 9.303, 6.055], [4.63, 9.689, 15.732], [6.947, 9.19, 10.175], [9.066, 6.73, 6.769], [6.926, 5.76, 11.941], [4.341, 6.862, 7.066], [4.889, 5.607, 6.16], [5.058, 7.441, 17.67], [9.337, 5.275, 6.087], [9.724, 3.8, 9.297], [3.734, 0.456, 10.946], [0.046, 7.358, 7.099], [2.43, 5.297, 10.426], [9.362, 4.96, 10.355], [7.828, 9.237, 7.689], [9.535, 9.367, 22.984], [9.263, 5.862, 20.73], [3.688, 6.902, 18.431], [0.148, 0.617, 22.704], [6.867, 7.617, 24.075], [5.715, 2.367, 24.514], [4.276, 2.365, 22.994], [2.907, 9.359, 24.456], [3.536, 9.314, 20.686], [0.463, 5.868, 24.52], [1.56, 2.492, 20.356], [5.716, 5.87, 24.514], [4.176, 1.091, 18.685], [6.714, 2.16, 20.274], [6.868, 4.118, 24.08], [2.906, 5.862, 24.468], [1.131, 7.884, 19.191], [0.149, 4.116, 22.707], [9.532, 2.368, 22.986], [10.025, 4.111, 16.672], [2.87, 0.616, 22.509], [5.396, 4.115, 22.698], [2.907, 2.358, 24.473], [10.133, 0.773, 14.464], [9.534, 5.868, 22.983], [6.818, 3.986, 18.626], [0.464, 2.365, 24.524], [6.77, 5.696, 20.659], [9.648, 3.982, 18.933], [4.083, 2.474, 20.866], [9.4, 9.528, 20.871], [5.169, 2.752, 19.045], [10.358, 6.149, 18.994], [6.46, 7.107, 18.347], [7.575, 7.456, 20.328], [5.397, 7.614, 22.688], [4.278, 5.863, 22.993], [2.873, 7.603, 22.508], [8.154, 2.371, 24.452], [2.785, 7.428, 20.34], [3.604, 4.083, 18.896], [1.294, 5.184, 17.602], [1.616, 7.613, 24.093], [1.614, 4.112, 24.1], [8.123, 4.117, 22.495], [8.256, 3.694, 15.849], [2.576, 4.208, 20.571], [8.123, 0.621, 22.495], [6.864, 0.618, 24.077], [3.906, 5.86, 20.938], [2.961, 0.733, 20.229], [8.155, 9.368, 24.444], [10.441, 2.06, 19.252], [9.241, 2.336, 20.895], [7.811, 0.418, 20.478], [2.871, 4.105, 22.516], [0.464, 9.365, 24.521], [4.28, 9.364, 22.986], [4.835, 3.586, 16.848], [1.616, 0.613, 24.095], [2.727, 5.196, 15.244], [0.151, 7.618, 22.699], [7.952, 4.101, 20.345], [5.716, 9.367, 24.507], [8.155, 5.871, 24.447], [4.836, 8.941, 17.172], [8.125, 7.615, 22.492], [9.148, 5.832, 17.23], [1.395, 5.756, 20.379], [5.394, 0.617, 22.692], [10.282, 9.383, 18.841], [3.291, 5.134, 17.228], [1.232, 0.293, 19.259], [4.97, 6.33, 16.398], [8.916, 2.721, 13.46], [2.464, 2.583, 14.824], [5.985, 1.899, 13.312], [8.554, 9.538, 15.221], [0.391, 2.338, 17.271], [1.604, 9.295, 11.148], [1.164, 0.787, 15.905], [5.552, 9.821, 12.522], [0.329, 4.114, 14.816], [4.648, 2.142, 15.225], [4.318, 6.413, 14.098], [4.762, 4.095, 13.794], [6.994, 5.143, 16.928], [6.722, 9.292, 20.344], [0.01, 9.635, 16.884], [9.032, 7.75, 18.919]]}, "structure_after_r2SCAN": {"cell_angstrom": [10.5, 10.5, 30.0], "elements": "O O O O O Si Si O Si Si Si O Si Si O O O Si O Si Si O O Si Si Si O O O O O Si O O O O O O O O Si O O O Si O O O O O O O O Si O O O Si Si O Si Si Si O Si O Si O O O O O Hf O O O Hf O Hf O O O O O O O Hf O O O Hf Hf O O O O Hf O O O O O O Hf Hf O Hf O Hf O O Hf O O Hf Hf O O Hf O Hf O Hf O Hf O Hf O O Hf O Hf O O Hf O O O O O O O Hf Hf O O Ba O O Ba O Ba Y Ba O Y Y O Y O O O", "tags": "101011000000111100101101001100010011001110100001010111001011010010110110211222221212112212212221212111111112222111222112211211122212121221211211111111111111111111", "positions_angstrom": [[9.129, 7.714, 10.576], [6.463, 9.793, 5.476], [8.422, 6.047, 12.438], [7.145, 3.904, 5.857], [6.77, 4.127, 12.177], [9.156, 0.962, 9.166], [5.062, 9.721, 6.314], [4.737, 3.018, 6.4], [2.286, 0.317, 6.394], [1.471, 7.931, 7.663], [6.609, 5.971, 8.75], [3.157, 4.156, 8.13], [1.775, 3.957, 14.385], [9.486, 6.287, 11.244], [1.336, 8.095, 9.24], [1.856, 4.389, 12.807], [5.326, 6.929, 8.375], [5.747, 4.28, 6.592], [0.462, 6.427, 11.836], [3.699, 2.698, 7.59], [8.433, 9.132, 10.94], [4.634, 2.959, 11.252], [3.79, 0.089, 5.758], [5.461, 3.23, 12.604], [8.681, 3.822, 6.425], [6.807, 9.943, 8.744], [9.459, 10.223, 10.209], [4.351, 8.475, 14.542], [4.597, 8.189, 6.205], [6.177, 4.528, 8.143], [0.676, 4.201, 8.769], [3.823, 1.908, 10.307], [8.748, 3.639, 8.045], [8.982, 10.395, 5.537], [8.794, 0.458, 18.797], [6.763, 5.997, 10.345], [1.889, 9.407, 7.106], [8.011, 6.479, 8.029], [9.622, 2.307, 9.992], [7.532, 0.913, 8.991], [2.156, 4.089, 9.396], [4.516, 2.015, 8.809], [3.228, 0.118, 15.687], [9.978, 0.842, 7.754], [9.97, 1.032, 6.138], [5.452, 10.163, 7.854], [8.366, 7.775, 5.714], [2.34, 2.633, 10.116], [2.732, 6.909, 7.411], [8.145, 9.441, 12.46], [0.962, 0.732, 5.53], [2.865, 6.895, 12.492], [5.757, 0.059, 15.36], [1.943, 5.74, 11.901], [9.45, 2.54, 5.778], [2.49, 1.681, 7.268], [5.913, 6.656, 12.796], [7.912, 9.303, 6.055], [4.491, 9.593, 15.71], [6.926, 9.182, 10.165], [9.066, 6.73, 6.769], [6.883, 5.741, 11.947], [4.341, 6.862, 7.066], [4.889, 5.607, 6.16], [4.904, 7.318, 17.65], [9.337, 5.275, 6.087], [9.725, 3.791, 9.296], [3.723, 0.442, 10.932], [0.046, 7.358, 7.099], [2.415, 5.287, 10.427], [9.332, 4.937, 10.354], [7.828, 9.237, 7.689], [9.286, 9.223, 22.97], [9.058, 5.721, 20.707], [3.52, 6.806, 18.398], [-0.102, 0.473, 22.691], [6.617, 7.473, 24.061], [5.466, 2.223, 24.5], [4.026, 2.221, 22.981], [2.658, 9.215, 24.443], [3.319, 9.177, 20.684], [0.214, 5.724, 24.506], [1.359, 2.366, 20.304], [5.466, 5.726, 24.5], [3.933, 0.953, 18.661], [6.491, 1.994, 20.248], [6.618, 3.974, 24.066], [2.656, 5.718, 24.454], [0.94, 7.747, 19.173], [-0.101, 3.971, 22.694], [9.283, 2.223, 22.973], [9.881, 3.974, 16.658], [2.621, 0.472, 22.495], [5.146, 3.971, 22.684], [2.657, 2.214, 24.459], [10.016, 0.7, 14.488], [9.284, 5.723, 22.969], [6.636, 3.815, 18.598], [0.214, 2.22, 24.51], [6.575, 5.549, 20.624], [9.465, 3.839, 18.91], [3.869, 2.339, 20.842], [9.173, 9.374, 20.853], [4.96, 2.594, 19.015], [10.168, 6.014, 18.983], [6.294, 6.97, 18.34], [7.386, 7.314, 20.308], [5.148, 7.469, 22.675], [4.029, 5.719, 22.98], [2.624, 7.459, 22.495], [7.905, 2.227, 24.438], [2.583, 7.292, 20.325], [3.453, 3.988, 18.884], [1.133, 5.059, 17.566], [1.366, 7.468, 24.08], [1.364, 3.968, 24.086], [7.874, 3.973, 22.481], [8.124, 3.544, 15.813], [2.391, 4.07, 20.548], [7.874, 0.477, 22.481], [6.615, 0.474, 24.064], [3.694, 5.728, 20.922], [2.744, 0.595, 20.221], [7.905, 9.224, 24.431], [10.228, 1.916, 19.237], [9.02, 2.186, 20.873], [7.593, 0.265, 20.457], [2.621, 3.961, 22.502], [0.215, 9.221, 24.507], [4.031, 9.22, 22.972], [4.642, 3.439, 16.82], [1.366, 0.469, 24.082], [2.608, 5.099, 15.22], [-0.098, 7.474, 22.686], [7.746, 3.958, 20.323], [5.466, 9.223, 24.494], [7.906, 5.727, 24.433], [4.727, 8.825, 17.135], [7.876, 7.471, 22.479], [8.96, 5.672, 17.223], [1.202, 5.606, 20.349], [5.144, 0.473, 22.679], [10.082, 9.242, 18.83], [3.13, 5.024, 17.222], [1.013, 0.142, 19.286], [4.835, 6.211, 16.381], [8.837, 2.623, 13.426], [2.335, 2.487, 14.742], [5.948, 1.849, 13.284], [8.402, 9.512, 15.239], [0.226, 2.202, 17.263], [1.622, 9.259, 11.175], [1.032, 0.658, 15.928], [5.498, 9.753, 12.528], [0.208, 4.025, 14.797], [4.508, 2.051, 15.169], [4.222, 6.324, 14.099], [4.692, 4.035, 13.775], [6.839, 4.969, 16.906], [6.508, 9.141, 20.323], [-0.156, 9.518, 16.875], [8.847, 7.609, 18.89]]}, "run_times": ["melt and quench of 2 cells with the learned potential PET-MAD, 64 runs (162 atoms): 2,029 to 4,530 s each on 4 vCPUs (AMD EPYC, Intel Xeon).", "r²SCAN relaxation, 128 runs (162 atoms): 105 to 1,453 s each on 16 vCPUs (AMD EPYC, Intel Xeon).", "HSE06 single point, 4 runs (162 atoms): 361 to 460 s each on 16 vCPUs (AMD EPYC)."]}